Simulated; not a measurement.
{"formula": "Ba6AuI3Br2", "space_group": "C2/m", "property": "electric field gradients and quadrupole couplings", "method": {"name": "r²SCAN+rVV10", "program": "dft", "known_error": "In our tests on 74 crystals, none a known magnet or with a U, 83 quadrupole couplings lay typically 10% from the measured ones, but small ones can be far off, and in four salts with nearly degenerate d orbitals Fe's Mössbauer splittings were mostly 1.6 to 3 times too large."}, "notes": ["Spin–orbit coupling is left out, which can move the gradients at and beside Au and I. In our tests it moved some heavy elements' by next to nothing, and Bi's in Bi₂Se₃ by over half.", "The gradients are those of the magnetic state, whose order, uneven filling of the orbitals or slight distortion can give a site a gradient or an asymmetry that the structure's symmetry forbids.", "The remaining notes are on the crystal's structure and ground state.", "Without a U, r²SCAN+rVV10 can turn an insulating oxide or halide with moments into a metal.", "r²SCAN+rVV10 can give a metal moments that are too large, or that the real one lacks, and can choose the wrong order."], "caution": "Some of these results are doubtful; see the notes after them.", "structure": {"cell": {"a": 8.264, "b": 14.233, "c": 8.516, "beta": 108.71}, "sites": [["Ba", "4i", 0.2461, 0, 0.7682], ["Ba", "8j", 0.2358, 0.1615, 0.2246], ["Au", "2a", 0, 0, 0], ["I", "2d", 0, 0.5, 0.5], ["I", "4h", 0, 0.1736, 0.5], ["Br", "4g", 0, 0.3345, 0]], "relaxed_in": "r²SCAN+rVV10", "starting_structure": "a calculated one from the Alexandria database"}, "values": {"sites": null}, "ground_state": {"method": "r²SCAN+rVV10", "program": "dft", "energy_above_hull_meV_per_atom": 36, "magnetic_order": "antiferromagnetic"}, "notes_on_the_results": {"notes": ["The gradients are for atoms at rest. Vzz is the tensor's principal value of largest size, in 10²¹ V/m², and η its asymmetry. C_Q is the size of eQVzz/h, for ¹⁹⁷Au, which has spin 3/2 and Q = +547 mb (Stone, IAEA, INDC(NDS)-0833, 2021). A site's number counts its element's sites in the structure's order. None is given as a value, since a gradient at Au didn't settle.", "The gradient at Au didn't settle, since its Vzz of about −5.61 changes by 8.33 on a coarser mesh of k-points.", "Vzz at other sites: Ba1 −6.61, Ba2 −6.39, I1 +3.61, I2 +1.99, Br +0.82.", "At another element's site that isn't called unsure, a coarser mesh of k-points may change the gradient by up to a quarter, or by 0.04 × 10²¹ V/m² where it is small."]}, "run_times": {"this_property": ["r²SCAN+rVV10 single point with electric field gradients (24 atoms, 216 k-points, spin-polarised, 800 eV cutoff): 10 min on 32 vCPUs (Intel Xeon).", "r²SCAN+rVV10 single point with electric field gradients (24 atoms, 108 k-points, spin-polarised, 800 eV cutoff): 21 min on 16 vCPUs (Intel Xeon).", "Together these used 11 vCPU-hours."]}}